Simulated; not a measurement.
{"formula": "Zr3Cu2Au", "space_group": "P4mm", "property": "Mössbauer parameters", "of": {"nucleus": "197Au"}, "method": {"name": "r²SCAN", "program": "dft", "known_error": "Those of linear gold(I) were 11 to 38% too small, and those of square-planar gold(III) up to 1.9 mm/s off, most of all where the measured one is near zero. These runs use the DFT code's usual PAW data, as the ground state did."}, "notes": ["The hyperfine field rests on the calculated magnetic order, leaves out its orbital and dipolar parts, which can be as large, and isn't given as a value. It has hardly been tested at this nucleus, and may be several times off.", "Spin–orbit coupling is left out, which can move the gradients at and beside Au. In our tests it moved some heavy elements' by next to nothing, and Bi's in Bi₂Se₃ by over half.", "The gradients are those of the magnetic state, whose order, uneven filling of the orbitals or slight distortion can give a site a gradient or an asymmetry that the structure's symmetry forbids.", "The line was fitted to shifts from −1.47 to +2.45 mm/s, so one outside that range may be further off.", "The remaining notes are on the crystal's structure and ground state.", "r²SCAN can give a metal moments that are too large, or that the real one lacks, and can choose the wrong order."], "caution": "The crystal's structure or ground state is in some doubt; see the notes after the results.", "structure": {"cell": {"a": 3.349, "c": 9.777}, "sites": [["Zr", "1a", 0, 0, 0], ["Zr", "1a", 0, 0, 0.3312], ["Zr", "1b", 0.5, 0.5, 0.5383], ["Cu", "1a", 0, 0, 0.6945], ["Cu", "1b", 0.5, 0.5, 0.1678], ["Au", "1b", 0.5, 0.5, 0.8356]], "relaxed_in": "r²SCAN", "starting_structure": "a calculated one from the Open Quantum Materials Database"}, "values": {"sites": {"Au": {"isomer_shift_mm_per_s": null, "quadrupole_splitting_mm_per_s": -0.85, "Vzz_1e21_V_per_m2": -8.05, "asymmetry": 0, "Vzz_axis": "along c (towards a neighbouring Zr)", "contact_hyperfine_field_T": null}}}, "ground_state": {"method": "r²SCAN", "program": "dft", "energy_above_hull_meV_per_atom": 71, "magnetic_order": "antiferromagnetic", "kind_of_order_is_decided_in_this_method": false}, "notes_on_the_results": {"notes": ["The parameters are for atoms at rest. Velocities are for the γ ray of 77.3 keV. The splitting has the sign of eQVzz, for the ground level's tabulated quadrupole moment Q of +547 mb (Stone, IAEA, INDC(NDS)-0833, 2021).", "At Au the isomer shift comes out as +5.39 mm/s.", "At Au the calculation gives a contact hyperfine field of size 17.0 T.", "By Löwdin's projections in the DFT code, Au's d orbitals hold 9.57 electrons, and dxy + dx²−y² − (dxz + dyz)/2 − dz² is +0.05, with z along the axis of Vzz. These counts move charge from anions to cations, so they compare only between sites with like neighbours, and to about 0.03 electron. A positive imbalance makes Vzz more positive, but uneven p orbitals, which aren't counted, often outweigh it.", "The isomer shift is against a source in Pt, from the density at the nucleus by a straight line that is fitted to the measured shifts of 12 sites. It misses those by nearly a fifth of their range, so the shift isn't given as a value.", "The remaining notes are on the crystal's structure and ground state.", "The magnetic order is undecided, since the lowest states are too close to rank with confidence."]}, "run_times": {"this_property": ["r²SCAN single point with electric field gradients (12 atoms, 900 k-points, spin-polarised): 4.7 min on 16 vCPUs (Intel Xeon).", "r²SCAN single point with electric field gradients on a coarser k-mesh as a check (12 atoms, 484 k-points, spin-polarised): 4.3 min on 4 vCPUs (Intel Xeon).", "r²SCAN single point (12 atoms, 484 k-points, spin-polarised): 39 s on 16 vCPUs (AMD EPYC).", "Together these used 1.7 vCPU-hours."]}}